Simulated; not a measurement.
{"formula": "YAuZn11", "space_group": "C2/m", "property": "orbital make-up of the electronic states", "method": {"name": "r²SCAN, with Löwdin's projections of the states", "program": "our DFT code", "known_error": "In our tests on 61 crystals, our DFT code and VASP agreed within 0.05 eV on a centre and 1 point on a share nine times in ten, but another choice of orbitals often changes a share by 10 to 60% of itself, and typically moves a centre by 0.1 eV, or by 0.3 for an early metal's d and 0.7 for a metal's p."}, "notes": ["Our DFT code projects the states on free atoms' orbitals, made orthogonal by Löwdin's method, and our own script averages over energy, so counts and shares are approximate.", "A shell's centre is the mean energy of the middle 80% of its filled states, over all its element's atoms, and its marks are the means around their 10% and 90% points. Its count includes its share of the bonds, so a formally empty shell has one too.", "In our tests against measurement (in arXiv:1505.05245 and arXiv:2007.11150), r²SCAN put the d states of Zn and Cd 1.6 to 3.2 eV too high.", "Energies are from the Fermi level, and states are counted down to −12 eV, or −17 for Y 4d and Zn 3d. A shell may have gaps between its marks, so its centre is a mean and needn't be a level. Weight in a distant band can pull a mark far out, and the centre too.", "Densities of states are of both spins, and are converged to about 5%, except beside narrow peaks and in dips. Those at the Fermi level are averaged over about 0.1 eV, so beside a steep edge they take in its tail.", "The d shell of Y is wide enough to take in part of the neighbours' states, so its weight in the filled states and at the Fermi level can be too high.", "These states are calculated without spin–orbit coupling, which would split Au 5d."], "caution": "Some of these results are doubtful; see the notes after them.", "structure": {"cell": {"a": 5.16, "b": 12.525, "c": 6.742, "beta": 112.31}, "sites": [["Y", "2a", 0, 0, 0], ["Au", "2c", 0, 0, 0.5], ["Zn", "2d", 0, 0.5, 0.5], ["Zn", "4e", 0.25, 0.25, 0], ["Zn", "8j", 0.0999, 0.3899, 0.214], ["Zn", "8j", 0.1833, 0.1789, 0.3528]], "relaxed_in": "r²SCAN", "starting_structure": "a calculated one from the Alexandria database"}, "values": {"filled_shells": {"Y 4d": {"electrons_per_atom": 3.0, "centre_eV": -2.06, "lower_mark_eV": -6.8, "upper_mark_eV": -0.3}, "Au 5d": {"electrons_per_atom": 9.7, "centre_eV": -5.51, "lower_mark_eV": -7.6, "upper_mark_eV": -4.0}, "Zn 3d": {"electrons_per_atom": 10.0, "centre_eV": -7.7, "lower_mark_eV": -8.4, "upper_mark_eV": -7.1}}, "states_at_the_fermi_level_per_eV_per_atom": 0.25, "mean_states_per_eV_per_atom_in_ranges_from_the_fermi_level": {"−1.5 to 0 eV": 0.35, "−0.3 to 0 eV": 0.31, "0 to 0.3 eV": 0.21, "0 to 1.5 eV": 0.21}, "shares_at_the_fermi_level_percent": {"Y 4d": 25, "Zn 3d": 2, "Au 5d": 2, "the rest": 71}, "states_at_the_fermi_level_per_eV_per_atom_of_its_element": {"Y 4d": 0.82, "Au 5d": 0.065, "Zn 3d": 0.007}}, "ground_state": {"method": "r²SCAN", "program": "our DFT code", "energy_above_hull_meV_per_atom": 21, "magnetic_order": "none"}, "notes_on_the_results": {"notes": ["Within 1.5 eV of the Fermi level the density of states, per eV and atom and averaged over about 0.1 eV, is highest (0.39) at −0.65 eV. Within 1.5 eV of the Fermi level it is lowest (0.19) at +0.35 eV.", "The rest of the states lies in shells that aren't named, such as most elements' outer s, or in no orbital, as between the atoms. At the Fermi level it is so large that the named shells are a poor description. Most metals' empty p shells aren't projected on, so their neighbours' counts and shares take in part of that weight."]}, "run_times": {"this_property": ["Our DFT code, r²SCAN single point with density of states (13 atoms, 384 k-points, 2,475-point k-mesh for the density of states): 70 s on 16 vCPUs (AMD EPYC)."]}}